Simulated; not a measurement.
{"formula": "NaNiZr2F11", "space_group": "C2/m", "property": "relaxed structure and formation energy", "method": {"name": "r²SCAN+U (U = 2.4 eV on Ni)", "program": "dft", "known_error": "On oxides and halides with a U in our tests, it missed measured formation enthalpies by 0.03 eV per atom and volumes by 1% on average. Its competing phases and elements may have used any of our builds. Put on one zero, their energies agreed within 0.13 meV per atom in nine of ten, but about one magnetic run in fifty ended in another state."}, "notes": ["The hull is built from a list of measured and predicted phases of these elements, in the same method. Most of those were relaxed by a learned potential and then loosely by DFT, which in a few left the potential's cell as it was.", "The energies of the metals with a U, and of O₂, F₂ and Cl₂, each have a shift that is fitted to measured formation enthalpies.", "In our tests on fluorides of Cr and Co, the method favoured the metal's higher valence by about 0.2 eV per metal atom, which bears on the energy above the hull.", "A label such as F1 counts that element's sites, in the structure's order.", "The formation energy is relative to bcc Na, Ni's fitted energy, ω-Zr (not its usual form) and F₂'s fitted energy.", "Our list of phases has no other structure of this formula, so none was compared.", "Its gap is called direct or indirect in the zone of the magnetic cell, which is twice as large as the crystal's primitive cell and folds its bands.", "In our tests on five chlorides and bromides, the gap in r²SCAN with a U was up to 1.5 eV too narrow. We have tested no fluoride, whose gap may be several eV too narrow.", "r²SCAN+U can choose the wrong magnetic order, or give one to a crystal that really has none."], "caution": "Some of these results are doubtful; see the notes after them.", "values": {"formation_energy_eV_per_atom": -3.589, "energy_above_hull_meV_per_atom": 8, "band_gap_eV": 5.48, "gap_is_direct": true, "least_direct_gap_eV": 5.48, "density_g_per_cm3": 3.72, "volume_Å3_per_atom": 14.08, "magnetic_order": "antiferromagnetic", "kind_of_order_is_decided_in_this_method": true, "net_moment_μB_per_formula_unit": 0.0, "dimensions_of_bonding": 3, "is_polar": false, "nearest_neighbours_Å": {"Zr–F": 1.95, "Ni–F": 2.0, "Na–F": 2.19}, "neighbours": {"Na": "8 F (4 at 2.19 and 4 at 2.73 Å) [distorted NaF₈ hexagonal bipyramid]", "Ni": "6 F (2 at 2.00 and 4 at 2.03 Å) [NiF₆ octahedron, angles 84 to 96°]", "Zr": "7 F at 1.95 to 2.15 Å [ZrF₇ pentagonal bipyramid]", "F1": "2 Zr at 2.07 Å (180° apart)", "F2": "2 Zr at 2.15 Å and 1 Na at 2.19 Å", "F3": "1 Ni at 2.00 Å and 1 Zr at 2.03 Å (Ni–F–Zr 171°)", "F4": "1 Zr at 1.95 Å and 1 Na at 2.19 Å", "F5": "1 Ni at 2.03 Å, 1 Zr at 2.07 Å (Ni–F–Zr 147°) and 1 Na at 2.73 Å"}, "shortest_distances_of_other_pairs_Å": {"Zr–Zr": 3.62, "Na–Zr": 3.8, "Na–Ni": 3.88, "Ni–Zr": 3.93}, "lowest_mixture_of_other_formulas": [{"formula": "Na7Zr6F31", "space_group": "R3", "share_of_atoms": 0.419, "formation_energy_eV_per_atom": -3.789, "structure_is_from": "the Materials Project"}, {"formula": "ZrF4", "space_group": "P2_1/c", "share_of_atoms": 0.381, "formation_energy_eV_per_atom": -4.062, "structure_is_from": "the Materials Project"}, {"formula": "NiF2", "space_group": "P4_2/mnm", "share_of_atoms": 0.2, "formation_energy_eV_per_atom": -2.309, "structure_is_from": "the Materials Project"}], "energy_above_that_mixture_meV_per_atom": 8}, "measured": ["Measured at 293 K: a = 9.002 Å, b = 6.675 Å, c = 7.709 Å and β = 116.24° (Kettani et al., Acta Crystallographica C, 1995; COD 2004078). The relaxed volume is 1.6% larger. In the measured cell, the relaxed fractional coordinates put every atom within 0.02 Å of its measured place.", "Measured: volume 13.85 Å³/atom (293 K, diffraction)."], "structure": {"cell": {"a": 9.087, "b": 6.686, "c": 7.756, "beta": 116.34}, "sites": [["Na", "2a", 0, 0, 0], ["Ni", "2c", 0, 0, 0.5], ["Zr", "4i", 0.4926, 0, 0.7631], ["F", "2d", 0, 0.5, 0.5], ["F", "4g", 0, 0.3271, 0], ["F", "4i", 0.2443, 0, 0.6497], ["F", "4i", 0.2677, 0, 0.1076], ["F", "8j", 0.0174, 0.203, 0.3145]], "relaxed_in": "r²SCAN+U (U = 2.4 eV on Ni)", "before_relaxation": {"source": "a measured one from the Crystallography Open Database", "space_group": "C2/m", "cell": {"a": 9.002, "b": 6.675, "c": 7.709, "beta": 116.24}, "sites": [["Na", "2a", 0, 0, 0], ["Ni", "2c", 0, 0, 0.5], ["Zr", "4i", 0.4937, 0, 0.7629], ["F", "2d", 0, 0.5, 0.5], ["F", "4g", 0, 0.3281, 0], ["F", "4i", 0.2454, 0, 0.649], ["F", "4i", 0.2671, 0, 0.1093], ["F", "8j", 0.0168, 0.2047, 0.3154]]}}, "notes_on_the_results": {"notes": ["A learned potential took the relaxation's first steps, and DFT finished it. Its relaxation looked for no distortion of lower symmetry, except any that an order of spins or orbitals brings. A separate calculation of its harmonic phonons, in the same method, gave an imaginary mode. That may mean that the crystal would distort at 0 K, but in a metal or a magnet it can also be only an error of that calculation. These values are for the structure as given.", "The lowest orders that were compared lie within 1 meV per magnetic atom of each other, so in this method the crystal would order only below about 10 K, if at all, unless other pairs of spins couple more strongly.", "Through its 8 F, Na shares edges with 2 Ni and 4 Zr, and corners with 2 Zr. Through its 6 F, Ni shares edges with 2 Na, and corners with 6 Zr. Through its 7 F, Zr shares edges with 2 Na and 1 Zr, and corners with 1 Na, 3 Ni and 1 Zr.", "The relaxed crystal is itself among the listed phases, one from the Materials Project, and the Materials Project or the COD lists a sample in its space group.", "Occupations of the d shells' natural orbitals, out of 1 for each spin, with U = 2.4 eV on Ni: Ni, majority 1.00 × 5 and minority 1.00 × 3, 0.09 × 2."]}, "run_times": {"relaxation_and_ground_state": ["r²SCAN+U single point, 6 runs (15 atoms): from 10 s (48 k-points, light settings) to 17 s (48 k-points, spin-polarised) on 4 vCPUs (AMD EPYC), summing to 83 s.", "r²SCAN+U single point, 8 runs (spin-polarised): from 9 s (30 atoms, 24 k-points, light settings) to 34 s (30 atoms, 120 k-points) on 16 vCPUs (AMD EPYC), summing to 2.0 min.", "r²SCAN+U relaxation (15 atoms, 48 k-points, spin-polarised, 6 steps): 14 s on 16 vCPUs (AMD EPYC).", "r²SCAN+U single point with band energies, 2 runs (30 atoms, 120 k-points, spin-polarised): 72 s (bands at 90 k-points) and 90 s (bands at 109 k-points) on 16 vCPUs (AMD EPYC).", "Together these used 84 vCPU-minutes."]}}